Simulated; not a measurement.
{"formula": "LiCuVO4", "space_group": "Imma", "property": "vacancy", "of": {"defect": "Cu vacancy", "charge": 0}, "method": {"name": "r²SCAN supercell, relaxed in a fixed cell", "program": "dft", "known_error": "In 25 pure metals the vacancy's energy was 0.3 eV from the measured one on average and up to 1.1 eV off, and five vacancies other than O's in compounds with a gap were 0.2 to 1.1 eV too low; no alloy or metallic compound was checked, and of magnetic compounds only two oxides, whose O vacancies were 0.3 and 0.9 eV too high."}, "notes": ["It is in an antiferromagnetic supercell of 112 atoms that repeats every 11.3 Å.", "In the compound the chemical potential of Cu is at most its element's, and wherever it is lower, the vacancy costs less by as much.", "Only the neutral defect was calculated, though in a crystal with a gap a charged one may cost less.", "The remaining notes are on the crystal's structure and ground state.", "r²SCAN can choose the wrong magnetic order, or give one to a crystal that really has none."], "caution": "Some of these results are doubtful; see the notes after them.", "structure": {"cell": {"a": 5.638, "b": 5.739, "c": 8.764}, "sites": [["Li", "4c", 0.25, 0.25, 0.25], ["Cu", "4a", 0, 0, 0], ["V", "4e", 0, 0.25, 0.6164], ["O", "8h", 0, 0.0137, 0.7269], ["O", "8i", 0.2366, 0.25, -0.001]], "relaxed_in": "r²SCAN", "starting_structure": "a measured one from the Crystallography Open Database"}, "values": {"formation_energy_with_its_atom_put_in_its_element_eV": 2.72, "the_same_with_no_atom_moved_eV": 4.03, "element_as": "fcc Cu (space group Fm-3m)", "change_of_net_moment_muB": 2.9}, "ground_state": {"method": "r²SCAN", "program": "dft", "energy_above_hull_meV_per_atom": 5, "magnetic_order": "antiferromagnetic"}, "notes_on_the_results": {"notes": ["A magnetic order or a slight distortion makes its Cu atoms unlike, and this is the cheapest that was calculated.", "Relaxing moves the nearest atoms: 4 O by 0.19 Å outwards.", "The crystal's gap in r²SCAN is 1.08 eV, and the vacancy leaves 2.0 empty states in it, about 0.5 eV above the valence band, and 2.0 holes in the valence band or near it. Further empty levels lie down to about 0.1 eV under the conduction band. Electrons or holes crowd the band of so small a cell, and an estimate of that, 0.05 eV, has been taken off the energy.", "Many real oxides, nitrides and halides trap a hole on one or two anions beside a cation's vacancy, and a functional without exact exchange tends to spread it. So such a vacancy's empty levels may lie much deeper in the gap, and nothing here shows that it is a shallow acceptor.", "A learned potential (PET-OMat) gave DFT its first guesses, and found no other low minimum by pushing the atoms around this vacancy. From the undistorted crystal, DFT reached the same energy. Eight further starting structures for DFT had a new bond between two of the vacancy's anions. Those gave no clearly lower form. Also relaxed: another Cu from its first guess, 0.01 eV higher (its largest move is Li's 0.30 Å); Cu from a starting structure with bonded anions, 1.82 eV higher (its largest move is O's 0.74 Å and its shortest new contact is O–O at 1.46 Å); another Cu from a starting structure with bonded anions, 1.83 eV higher (its largest move is O's 0.74 Å and its shortest new contact is O–O at 1.46 Å); another Cu from a starting structure with bonded anions, 1.99 eV higher; Cu from a starting structure with bonded anions, 1.99 eV higher; another Cu from a starting structure with bonded anions, 3.14 eV higher; Cu from a starting structure with bonded anions, 3.14 eV higher; Cu from a starting structure with bonded anions, 3.37 eV higher; another Cu from a starting structure with bonded anions, 3.37 eV higher.", "The remaining notes are on the crystal's structure and ground state.", "Learned potentials relaxed some other structures of this formula and put them higher, and DFT didn't calculate them, so one may still be lower.", "Without a U, the gap in r²SCAN of a compound with moments on an open d shell can be several times too narrow."]}, "run_times": {"this_property": ["The learned potential PET-OMat, relaxations of a supercell with a vacancy (111 atoms, 2 defect positions): 3.1 min on 16 vCPUs (AMD EPYC).", "r²SCAN relaxation in a fixed cell, 12 runs (8 k-points, spin-polarised): from 86 s (112 atoms, 6 steps) to 6.9 min (111 atoms, 21 steps) on 16 vCPUs (AMD EPYC), summing to 39 min.", "r²SCAN single point, 11 runs (spin-polarised): from 14 s (28 atoms, 64 k-points) to 1.9 min (111 atoms, 8 k-points) on 16 vCPUs (AMD EPYC), summing to 13 min.", "Together these used 15 vCPU-hours.", "Its runs, timed or not, include those on the perfect crystal, but not any shared ones behind its element's energy."]}}